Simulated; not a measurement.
{"formula": "NbWIr6", "space_group": "P4/mmm", "property": "electric field gradients and quadrupole couplings", "method": {"name": "r²SCAN", "program": "our DFT code", "known_error": "In our tests on 74 crystals, 83 quadrupole couplings of various elements lay typically 10% from the measured ones, and within 25% four times in five, though small ones can be far off."}, "notes": ["The gradients are for atoms at rest. Vzz is the tensor's principal value of largest size. A coupling is the size of eQVzz/h, for the isotope's tabulated quadrupole moment Q (Stone, IAEA, INDC(NDS)-0833, 2021). A site's number counts its element's sites in the structure's order. The gradients are calculated with harder PAW data than usual, which can change the gradients at elements other than Ir by about a tenth.", "Spin–orbit coupling is left out, which can move the gradients at and beside W and Ir. In our tests it moved some heavy elements' by next to nothing, and Bi's in Bi₂Se₃ by over half."], "caution": "Some of these results are doubtful; see the notes after them.", "values": {"sites": {"Nb": {"Vzz_1e21_V_per_m2": -0.52, "asymmetry": 0.0, "isotope": "93Nb", "quadrupole_coupling_size_MHz": 4.02, "highest_NQR_line_MHz": 0.67}, "W": {"Vzz_1e21_V_per_m2": 0.56, "asymmetry": 0.0}}}, "structure": {"cell": {"a": 5.496, "c": 3.883}, "sites": [["Nb", "1a", 0, 0, 0], ["W", "1c", 0.5, 0.5, 0], ["Ir", "2f", 0, 0.5, 0], ["Ir", "4k", 0.2536, 0.2536, 0.5]], "relaxed_in": "r²SCAN", "starting_structure": "a calculated one from the Alexandria database"}, "ground_state": {"method": "r²SCAN", "program": "our DFT code", "energy_above_hull_meV_per_atom": 31, "magnetic_order": "none"}, "notes_on_the_results": {"notes": ["At Ir2, a coarser mesh of k-points changes the gradient by 7%.", "By Löwdin's projections, Ir1's d orbitals hold 7.89 electrons, and dxy + dx²−y² − (dxz + dyz)/2 − dz² is −0.04, with z along the axis of Vzz; Ir2's d orbitals hold 7.89 electrons, and dxy + dx²−y² − (dxz + dyz)/2 − dz² is +0.02, with z along the axis of Vzz. These counts move charge from anions to cations, so they compare only between sites with like neighbours, and to about 0.03 electron. A positive imbalance makes Vzz more positive, but uneven p orbitals, which aren't counted, often outweigh it.", "The gradient at Ir1 and Ir2 is less sure than the known error says. In our repeats of gradients over 0.3 × 10²¹ V/m² that passed our other checks, our DFT code's and VASP's sizes differed by over a quarter at 17 of 48 sites of Ni and 12 of 44 of Ir, against 4% of all others.", "At Nb and W, a coarser mesh of k-points may change the gradient by up to a quarter, or by 0.04 × 10²¹ V/m² where it is small."]}, "run_times": {"this_property": ["Our DFT code, r²SCAN single point with electric field gradients (8 atoms, 3,328 k-points, 800 eV cutoff): 61 s on 16 vCPUs (AMD EPYC).", "Our DFT code, r²SCAN single point with electric field gradients (8 atoms, 1,568 k-points, 800 eV cutoff): 1.8 min on 4 vCPUs (AMD EPYC).", "Our DFT code, r²SCAN single point (8 atoms, 784 k-points): 22 s on 4 vCPUs (AMD EPYC).", "Together these used 25 vCPU-minutes."]}}